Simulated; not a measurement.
{"formula": "C16H13NO7Zn", "space_group": "P-1", "property": "electric field gradients and quadrupole couplings", "method": {"name": "r²SCAN+rVV10", "program": "dft", "known_error": "In our tests on 74 crystals, 83 quadrupole couplings of various elements lay typically 10% from the measured ones, and within 25% four times in five, though small ones can be far off."}, "notes": ["The gradients are for atoms at rest. Vzz is the tensor's principal value of largest size. A coupling is the size of eQVzz/h, for the isotope's tabulated quadrupole moment Q (Stone, IAEA, INDC(NDS)-0833, 2021). A site's number counts its element's sites in the structure's order.", "Our tests had no ²H, and no ¹⁴N in a molecule. Where water or a CH₃, NH₃ or NH₄ group turns, a measured coupling is an average, and can be far smaller.", "The remaining notes are on the crystal's structure and ground state.", "The gap in r²SCAN+rVV10 is typically 20 to 30% too narrow, by our tests."], "caution": "Some of these results are doubtful; see the notes after them.", "structure": {"cell": {"a": 7.724, "b": 9.699, "c": 10.425, "alpha": 98.03, "beta": 94.03, "gamma": 113.55}, "sites": [["N", "2i", 0.1599, 0.3942, 0.1984], ["H", "2i", 0.0442, 0.5294, 0.3059], ["H", "2i", 0.0649, 0.1054, 0.8999], ["H", "2i", 0.1113, 0.8792, 0.2775], ["H", "2i", 0.1614, 0.1133, 0.7731], ["H", "2i", 0.1494, 0.6035, 0.1705], ["H", "2i", 0.1582, 0.4379, 0.5354], ["H", "2i", 0.2793, 0.9564, 0.0592], ["H", "2i", 0.2633, 0.4444, 0.8806], ["H", "2i", 0.3322, 0.9756, 0.3381], ["H", "2i", 0.3218, 0.2081, 0.2555], ["H", "2i", 0.4091, 0.6799, 0.2969], ["H", "2i", 0.4497, 0.1089, 0.8753], ["H", "2i", 0.4552, 0.3586, 0.9666], ["Zn", "2i", 0.1654, 0.8898, 0.5266], ["C", "2i", 0.0517, 0.2555, 0.1174], ["C", "2i", 0.0647, 0.4984, 0.2047], ["C", "2i", 0.1186, 0.5935, 0.8839], ["C", "2i", 0.1249, 0.7362, 0.934], ["C", "2i", 0.244, 0.1996, 0.5644], ["C", "2i", 0.2783, 0.8461, 0.0209], ["C", "2i", 0.2679, 0.5558, 0.9195], ["C", "2i", 0.296, 0.4721, 0.5925], ["C", "2i", 0.3421, 0.4373, 0.2656], ["C", "2i", 0.3409, 0.7429, 0.6142], ["C", "2i", 0.3634, 0.3638, 0.6169], ["C", "2i", 0.4098, 0.328, 0.2897], ["C", "2i", 0.4238, 0.6659, 0.0052], ["C", "2i", 0.4289, 0.809, 0.0561], ["C", "2i", 0.4101, 0.626, 0.6411], ["C", "2i", 0.4574, 0.5921, 0.312], ["O", "2i", 0.0843, 0.153, 0.8225], ["O", "2i", 0.1114, 0.1625, 0.4716], ["O", "2i", 0.0975, 0.1481, 0.0916], ["O", "2i", 0.1658, 0.6969, 0.5667], ["O", "2i", 0.2157, 0.8842, 0.3423], ["O", "2i", 0.2842, 0.1027, 0.6169], ["O", "2i", 0.4499, 0.8827, 0.635]], "relaxed_in": "r²SCAN+rVV10", "starting_structure": "a measured one from the Crystallography Open Database"}, "values": {"sites": {"N": {"Vzz_1e21_V_per_m2": -7.85, "asymmetry": 0.12, "Vzz_axis": "at 90° to its shortest bond (to C)", "isotope": "14N", "quadrupole_coupling_size_MHz": 3.88, "highest_NQR_line_MHz": 3.03}, "H1": {"Vzz_1e21_V_per_m2": 2.63, "asymmetry": 0.07, "isotope": "2H", "quadrupole_coupling_size_MHz": 0.181, "highest_NQR_line_MHz": 0.139}, "H2": {"Vzz_1e21_V_per_m2": 3.69, "asymmetry": 0.14, "isotope": "2H", "quadrupole_coupling_size_MHz": 0.255, "highest_NQR_line_MHz": 0.2}, "H3": {"Vzz_1e21_V_per_m2": 2.8, "asymmetry": 0.14, "isotope": "2H", "quadrupole_coupling_size_MHz": 0.194, "highest_NQR_line_MHz": 0.152}, "H4": {"Vzz_1e21_V_per_m2": 4.01, "asymmetry": 0.12, "isotope": "2H", "quadrupole_coupling_size_MHz": 0.277, "highest_NQR_line_MHz": 0.216}, "H5": {"Vzz_1e21_V_per_m2": 2.66, "asymmetry": 0.06, "isotope": "2H", "quadrupole_coupling_size_MHz": 0.184, "highest_NQR_line_MHz": 0.14}, "H6": {"Vzz_1e21_V_per_m2": 2.78, "asymmetry": 0.04, "isotope": "2H", "quadrupole_coupling_size_MHz": 0.192, "highest_NQR_line_MHz": 0.146}, "H7": {"Vzz_1e21_V_per_m2": 2.81, "asymmetry": 0.04, "isotope": "2H", "quadrupole_coupling_size_MHz": 0.194, "highest_NQR_line_MHz": 0.148}, "H8": {"Vzz_1e21_V_per_m2": 2.8, "asymmetry": 0.07, "isotope": "2H", "quadrupole_coupling_size_MHz": 0.193, "highest_NQR_line_MHz": 0.148}, "H9": {"Vzz_1e21_V_per_m2": 3.11, "asymmetry": 0.12, "isotope": "2H", "quadrupole_coupling_size_MHz": 0.215, "highest_NQR_line_MHz": 0.168}, "H10": {"Vzz_1e21_V_per_m2": 2.89, "asymmetry": 0.05, "isotope": "2H", "quadrupole_coupling_size_MHz": 0.2, "highest_NQR_line_MHz": 0.153}, "H11": {"Vzz_1e21_V_per_m2": 2.82, "asymmetry": 0.07, "isotope": "2H", "quadrupole_coupling_size_MHz": 0.195, "highest_NQR_line_MHz": 0.15}, "H12": {"Vzz_1e21_V_per_m2": 2.89, "asymmetry": 0.06, "isotope": "2H", "quadrupole_coupling_size_MHz": 0.199, "highest_NQR_line_MHz": 0.153}, "H13": {"Vzz_1e21_V_per_m2": 2.9, "asymmetry": 0.06, "isotope": "2H", "quadrupole_coupling_size_MHz": 0.2, "highest_NQR_line_MHz": 0.153}, "Zn": {"Vzz_1e21_V_per_m2": -6.02, "asymmetry": 0.35, "isotope": "67Zn", "quadrupole_coupling_size_MHz": 17.8, "highest_NQR_line_MHz": 5.2}, "C1": {"Vzz_1e21_V_per_m2": 3.05, "asymmetry": 0.82}, "C2": {"Vzz_1e21_V_per_m2": 3.26, "asymmetry": 0.18}, "C3": {"Vzz_1e21_V_per_m2": 2.98, "asymmetry": 0.47}, "C4": {"Vzz_1e21_V_per_m2": 2.27, "asymmetry": 0.51}, "C5": {"Vzz_1e21_V_per_m2": 3.97, "asymmetry": 0.5}, "C6": {"Vzz_1e21_V_per_m2": 3.13, "asymmetry": 0.1}, "C7": {"Vzz_1e21_V_per_m2": 2.75, "asymmetry": 0.08}, "C8": {"Vzz_1e21_V_per_m2": 3.45, "asymmetry": 0.1}, "C9": {"Vzz_1e21_V_per_m2": -2.83, "asymmetry": 0.05}, "C10": {"Vzz_1e21_V_per_m2": 3.82, "asymmetry": 0.41}, "C11": {"Vzz_1e21_V_per_m2": 2.2, "asymmetry": 0.6}, "C12": {"Vzz_1e21_V_per_m2": 3.29, "asymmetry": 0.33}, "C13": {"Vzz_1e21_V_per_m2": 3.2, "asymmetry": 0.05}, "C14": {"Vzz_1e21_V_per_m2": 2.91, "asymmetry": 0.05}, "C15": {"Vzz_1e21_V_per_m2": 2.24, "asymmetry": 0.59}, "C16": {"Vzz_1e21_V_per_m2": 2.89, "asymmetry": 0.15}, "O1": {"Vzz_1e21_V_per_m2": -14.2, "asymmetry": 0.78, "isotope": "17O", "quadrupole_coupling_size_MHz": 8.77, "highest_NQR_line_MHz": 2.4}, "O2": {"Vzz_1e21_V_per_m2": -15.2, "asymmetry": 0.49, "isotope": "17O", "quadrupole_coupling_size_MHz": 9.4, "highest_NQR_line_MHz": 2.7}, "O3": {"Vzz_1e21_V_per_m2": -14.4, "asymmetry": 0.33, "isotope": "17O", "quadrupole_coupling_size_MHz": 8.91, "highest_NQR_line_MHz": 2.62}, "O4": {"Vzz_1e21_V_per_m2": 9.82, "asymmetry": 0.86, "isotope": "17O", "quadrupole_coupling_size_MHz": 6.08, "highest_NQR_line_MHz": 1.64}, "O5": {"Vzz_1e21_V_per_m2": -11.9, "asymmetry": 0.67, "isotope": "17O", "quadrupole_coupling_size_MHz": 7.38, "highest_NQR_line_MHz": 2.06}, "O6": {"Vzz_1e21_V_per_m2": -10.8, "asymmetry": 0.91, "isotope": "17O", "quadrupole_coupling_size_MHz": 6.67, "highest_NQR_line_MHz": 1.79}, "O7": {"Vzz_1e21_V_per_m2": -11.8, "asymmetry": 0.63, "isotope": "17O", "quadrupole_coupling_size_MHz": 7.31, "highest_NQR_line_MHz": 2.06}}}, "ground_state": {"method": "r²SCAN+rVV10", "program": "dft", "energy_above_hull_meV_per_atom": 160, "magnetic_order": "none"}, "notes_on_the_results": {"notes": ["By Löwdin's projections, N's p orbital along the axis of Vzz holds 1.55 electrons, and the two across it 1.18 each on average. These counts move charge from anions to cations, so they compare only between sites with like neighbours, and to about 0.03 electron. In our tests such counts followed large changes of a gradient, but not always those of about 10%.", "Where the asymmetry is near 1, Vzz's sign and axis say little.", "The remaining notes are on the crystal's structure and ground state.", "Its volume ends 6% smaller than in the measured structure from which it began. The calculation leaves out thermal and zero-point expansion."]}, "run_times": {"this_property": ["r²SCAN+rVV10 single point with electric field gradients (76 atoms, 60 k-points): 34 s on 16 vCPUs (AMD EPYC).", "r²SCAN+rVV10 single point (76 atoms, 60 k-points): 69 s on 16 vCPUs (AMD EPYC).", "Together these used 27 vCPU-minutes."]}}